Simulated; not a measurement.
{"formula": "ThAgPO", "space_group": "P4/nmm", "property": "Seebeck coefficient against doping and temperature", "of": {"carriers": "electrons"}, "method": {"name": "Boltzmann equation at a constant relaxation time, on r²SCAN's bands with spin–orbit coupling", "program": "The DFT code and BoltzTraP2 26.3.1", "known_error": "In our tests on six undoped semimetals at 300 K, it had the wrong sign in four, and missed the measured coefficients by 9 to 177 μV/K. In later tests with the DFT code on ScAs and WSi₂, whose bands overlap by over 1 eV, it had the right signs, and missed their small coefficients by up to 7 μV/K. In our tests on 18 doped crystals with gaps under 1 eV in r²SCAN, it missed 76 measured coefficients by 24 μV/K in the median, and nine in ten by under 100. Our checks add no k-points between the lines that a note describes, so a value can occasionally be off by several times what they show, above all where many bands cross near an edge, as in a supercell."}, "notes": ["The undoped values hang on the gap, and the coefficient above all on the assumption that electrons and holes have the same relaxation time.", "Each mass is that of one parabolic band with as many electrons and the same conductivity or Seebeck coefficient. Those are of the electrons alone, and count the undoped crystal's own among them.", "The values without an axis are for grains of all orientations side by side.", "While one sign of carrier conducts, the coefficient depends on how the relaxation time changes with energy, and not on its length. The second set of values has scattering in proportion to the density of states, which in doped crystals missed measurements by more, nearly always falling short, and sometimes had the wrong sign.", "The highest power factor is sought among the dopings of 10¹⁷ to 10²¹ per cm³ that give the coefficient the carriers' own sign, and leave the Fermi level within 0.5 eV of the gap.", "Doping only moves the Fermi level in the static crystal's bands, which is crude at 10²¹ per cm³. Phonon drag and polarons are left out, and whether the crystal can be so doped or so heated isn't calculated.", "The remaining notes are on the crystal's structure and ground state.", "r²SCAN puts Cu's and Ag's filled d levels too high, so such a compound's gap is typically 0.6 to 1.1 eV too narrow, and can close."], "caution": "Some of these results are doubtful; see the notes after them.", "values": {"net_doping_per_cm3": [1e+18, 1e+19, 1e+20, 1e+21], "seebeck_coefficient_microvolt_per_K": {"300 K": [-195, -135, -40, null], "600 K": [-48, -157, -80, null], "900 K": [-15, -82, -114, null]}, "seebeck_coefficient_with_scattering_by_density_of_states_microvolt_per_K": {"300 K": [-158, -89, -5, null], "600 K": [-57, -107, -21, null], "900 K": [-46, -70, -42, null]}, "seebeck_coefficient_by_axis_microvolt_per_K": {"a": {"300 K": [-201, -135, -41, null], "600 K": [-61, -161, -82, null], "900 K": [-28, -92, -117, null]}, "c": {"300 K": [-129, -140, -31, null], "600 K": [54, -113, -50, null], "900 K": [84, 16, -62, null]}}, "conductivity_over_relaxation_time_1e18_per_ohm_m_s": {"300 K": [0.2, 1.3, 8.9, null], "600 K": [0.86, 1.4, 8.3, null], "900 K": [2.0, 2.2, 7.7, null]}, "conductivity_over_relaxation_time_by_axis_1e18_per_ohm_m_s": {"a": {"300 K": [0.27, 1.8, 12, null], "600 K": [1.1, 1.9, 12, null], "900 K": [2.7, 3.0, 11, null]}, "c": {"300 K": [0.051, 0.31, 2.2, null], "600 K": [0.28, 0.36, 1.9, null], "900 K": [0.66, 0.64, 1.6, null]}}, "undoped_seebeck_coefficient_microvolt_per_K": {"300 K": -35, "600 K": -23, "900 K": -7}, "undoped_seebeck_coefficient_with_scattering_by_density_of_states_microvolt_per_K": {"300 K": -40, "600 K": -43, "900 K": -43}, "undoped_seebeck_coefficient_by_axis_microvolt_per_K": {"a": {"300 K": -50, "600 K": -36, "900 K": -19}, "c": {"300 K": 84, "600 K": 80, "900 K": 92}}, "undoped_conductivity_over_relaxation_time_1e18_per_ohm_m_s": {"300 K": 0.14, "600 K": 0.84, "900 K": 2.0}, "undoped_conductivity_over_relaxation_time_by_axis_1e18_per_ohm_m_s": {"a": {"300 K": 0.19, "600 K": 1.1, "900 K": 2.7}, "c": {"300 K": 0.045, "600 K": 0.29, "900 K": 0.67}}, "undoped_carriers_of_each_sign_per_cm3": {"300 K": 5.5e+17, "600 K": 4e+18, "900 K": 1.2e+19}, "fermi_level_above_the_conduction_band_bottom_eV": {"300 K": [-0.02, 0.06, 0.25, null], "600 K": [-0.03, 0.02, 0.23, null], "900 K": [-0.03, 0.0, 0.21, null]}, "conductivity_mass_in_electron_masses": {"300 K": [0.2, 0.22, 0.32, null], "600 K": [0.24, 0.25, 0.34, null], "900 K": [0.29, 0.3, 0.37, null]}, "seebeck_mass_in_electron_masses": {"300 K": [0.24, 0.25, 0.29, null], "600 K": [0.26, 0.26, 0.3, null], "900 K": [0.28, 0.28, 0.32, null]}, "highest_power_factor_over_relaxation_time_1e10_W_per_m_K2_s": {"300 K": 2.4, "600 K": 5.9, "900 K": 10}, "doping_at_that_power_factor_per_cm3": {"300 K": 1e+19, "600 K": 4e+19, "900 K": 1e+20}, "seebeck_coefficient_at_that_power_factor_microvolt_per_K": {"300 K": -130, "600 K": -118, "900 K": -109}, "gap_of_these_bands_eV": 0.09}, "structure": {"origin_choice": 2, "cell": {"a": 3.973, "c": 8.843}, "sites": [["Th", "2c", 0.25, 0.25, 0.3467], ["Ag", "2a", 0.75, 0.25, 0], ["P", "2c", 0.25, 0.25, 0.7989], ["O", "2b", 0.75, 0.25, 0.5]], "relaxed_in": "r²SCAN", "starting_structure": "a calculated one from the Materials Project"}, "ground_state": {"method": "r²SCAN", "program": "dft", "energy_above_hull_meV_per_atom": 0, "magnetic_order": "none"}, "notes_on_the_results": {"notes": ["The undoped crystal's own electrons and holes change the coefficient by 10 μV/K or more up to 10¹⁸ per cm³ at 300 K, up to 10¹⁹ at 600 K and up to 10¹⁹ at 900 K, and the second set's often at heavier doping and lower temperature too. Those values hang on the gap, and on giving electrons and holes the same relaxation time. r²SCAN usually makes a gap too narrow. HSE06 gives these bands a gap of 0.30 eV.", "The bands have a gap of 0.09 eV, against a gap of 0.17 eV without spin–orbit coupling. A narrow gap or an overlap can change much with the method, and these results with it. r²SCAN puts empty f bands too low and filled ones too high, so these results would be unreliable if the narrow f bands of Th lay near a band edge, which this calculation doesn't tell.", "Within 0.3 eV of their bottom, the conduction bands have minima at Z (one valley). Valleys with a barrier of under 15 meV between them count as one. Where two bands cross, the interpolation can make the crossing look like a valley.", "The sums count the calculated bands' states within 1.2 eV of the band edges, with BoltzTraP2's limit on the Fermi function's argument (fd._FD_XMAX) set to 60. For the second set, our script finds the mean squared velocity at each energy in bins of 0.005 meV, on up to eight randomly shifted k-meshes.", "BoltzTraP2 interpolated the bands from 174 k-points that symmetry leaves distinct, and misses further points near the edges by about 1 meV. The crystal's lattice planes lie up to 8.8 Å apart, so each k-point near a band edge was put on a line of 12 across the zone, at right angles to those planes. As a check, the sums were repeated with lines of half as many, and with a Fourier series that is smoother from one line to the next, and on a coarser mesh of the interpolated bands, each time with other random shifts. That changes the given tables of Seebeck coefficients and conductivities by 1% or less, with a coefficient's size taken as at least 86 μV/K and at most 500.", "A null Seebeck coefficient at one doping is where the Fermi level would lie over 0.5 eV beyond the gap, which wasn't calculated."]}, "run_times": {"this_property": ["r²SCAN+SOC single point with band energies, 3 runs (8 atoms, 128 k-points): from 11 s (bands at 43 k-points) to 13 s (bands at 40 k-points) on 16 vCPUs (AMD EPYC), summing to 36 s.", "r²SCAN+SOC single point with band energies (8 atoms, 128 k-points, bands at 11 k-points): 20 s on 4 vCPUs (AMD EPYC).", "r²SCAN+SOC single point with band energies (8 atoms, 128 k-points, bands at 63 k-points): 33 s on 4 vCPUs (Intel Xeon).", "BoltzTraP2, band interpolation and Boltzmann transport, 4 runs (8 atoms, 4 bands): from 10 s to 21 s (both of those: 174 irreducible k-points) on 4 vCPUs (AMD EPYC), summing to 54 s.", "BoltzTraP2, band interpolation and search for valleys (8 atoms, 4 bands, 117 irreducible k-points): 8 s on 4 vCPUs (AMD EPYC).", "Together these used 17 vCPU-minutes."]}}